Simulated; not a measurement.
{"formula": "Sr2Ga2F10·H2O", "space_group": "Cmce", "property": "electric field gradients and quadrupole couplings", "method": {"name": "r²SCAN", "program": "dft", "known_error": "In our tests on 74 crystals, 83 quadrupole couplings of various elements lay typically 10% from the measured ones, and within 25% four times in five, though small ones can be far off."}, "notes": ["The gradients are for atoms at rest. Vzz is the tensor's principal value of largest size. A coupling is the size of eQVzz/h, for the isotope's tabulated quadrupole moment Q (Stone, IAEA, INDC(NDS)-0833, 2021). A site's number counts its element's sites in the structure's order.", "Our tests had no ²H. Where water or a CH₃, NH₃ or NH₄ group turns, a measured coupling is an average, and can be far smaller.", "The remaining notes are on the crystal's structure and ground state.", "The gap of a halide in r²SCAN is typically 25 to 35% too narrow, by our tests."], "caution": "Some of these results are doubtful; see the notes after them.", "values": {"sites": {"Sr1": {"Vzz_1e21_V_per_m2": 1.43, "asymmetry": 0.49, "isotope": "87Sr", "quadrupole_coupling_size_MHz": 10.6, "highest_NQR_line_MHz": 1.73}, "Sr2": {"Vzz_1e21_V_per_m2": 3.94, "asymmetry": 1.0, "isotope": "87Sr", "quadrupole_coupling_size_MHz": 29.0, "highest_NQR_line_MHz": 4.43}, "Ga1": {"Vzz_1e21_V_per_m2": 6.85, "asymmetry": 0.1, "Vzz_axis": "towards a neighbouring F", "isotope": "69Ga", "quadrupole_coupling_size_MHz": 28.3, "highest_NQR_line_MHz": 14.2}, "Ga2": {"Vzz_1e21_V_per_m2": -1.86, "asymmetry": 0.4, "Vzz_axis": "along a (towards a neighbouring F)", "isotope": "69Ga", "quadrupole_coupling_size_MHz": 7.69, "highest_NQR_line_MHz": 3.94}, "O": {"Vzz_1e21_V_per_m2": -13.7, "asymmetry": 0.5, "isotope": "17O", "quadrupole_coupling_size_MHz": 8.46, "highest_NQR_line_MHz": 2.43}, "H": {"Vzz_1e21_V_per_m2": 3.15, "asymmetry": 0.14, "isotope": "2H", "quadrupole_coupling_size_MHz": 0.218, "highest_NQR_line_MHz": 0.171}, "F1": {"Vzz_1e21_V_per_m2": 14.1, "asymmetry": 0.07}, "F2": {"Vzz_1e21_V_per_m2": 7.17, "asymmetry": 0.19}, "F3": {"Vzz_1e21_V_per_m2": 9.46, "asymmetry": 0.29}, "F4": {"Vzz_1e21_V_per_m2": 6.25, "asymmetry": 0.16}, "F5": {"Vzz_1e21_V_per_m2": 9.0, "asymmetry": 0.3}, "F6": {"Vzz_1e21_V_per_m2": 8.74, "asymmetry": 0.51}, "F7": {"Vzz_1e21_V_per_m2": 8.82, "asymmetry": 0.33}}}, "structure": {"cell": {"a": 7.782, "b": 19.568, "c": 10.713}, "sites": [["Sr", "8e", 0.25, 0.22, 0.25], ["Sr", "8f", 0, 0.1186, 0.5468], ["Ga", "8e", 0.25, 0.0341, 0.25], ["Ga", "8f", 0, 0.182, 0.9356], ["O", "8f", 0, 0.0843, 0.9545], ["H", "16g", 0.1031, 0.0608, 0.9229], ["F", "8f", 0, 0.0295, 0.2134], ["F", "8f", 0, 0.1797, 0.7546], ["F", "8f", 0, 0.1995, 0.1084], ["F", "8f", 0, 0.2198, 0.4003], ["F", "16g", 0.2024, 0.1038, 0.3643], ["F", "16g", 0.2131, 0.0332, 0.6277], ["F", "16g", 0.2385, 0.1876, 0.9229]], "relaxed_in": "r²SCAN", "starting_structure": "a measured one from the Crystallography Open Database"}, "ground_state": {"method": "r²SCAN", "program": "dft", "energy_above_hull_meV_per_atom": 0, "magnetic_order": "none"}, "notes_on_the_results": {"notes": ["By Löwdin's projections, Ga1's p orbital along the axis of Vzz holds 0.35 electrons, and the two across it 0.37 each on average; Ga2's p orbital along the axis of Vzz holds 0.36 electrons, and the two across it 0.38 each on average. These counts move charge from anions to cations, so they compare only between sites with like neighbours, and to about 0.03 electron. In our tests an imbalance of under 0.2 electron followed the gradient poorly.", "Where the asymmetry is near 1, Vzz's sign and axis say little."]}, "run_times": {"this_property": ["r²SCAN single point with electric field gradients (68 atoms, 48 k-points): 41 s on 16 vCPUs (Intel Xeon).", "r²SCAN single point (68 atoms, 48 k-points): 48 s on 16 vCPUs (AMD EPYC).", "Together these used 24 vCPU-minutes."]}}